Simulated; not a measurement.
{"formula": "Zr2TiPt4Sb4", "space_group": "I-42m", "property": "relaxed structure and formation energy", "method": {"name": "r²SCAN", "program": "our DFT code", "known_error": "On compounds other than oxides and halides in our tests, it missed measured formation enthalpies by 0.06 eV per atom and volumes by 1.6% on average. Its competing phases and elements may have used one too. Put on one zero, their energies agreed within 0.13 meV per atom in nine of ten, but about one magnetic run in fifty ended in another state."}, "notes": ["A learned potential took the relaxation's first steps, and DFT finished it. No distortion of lower symmetry was looked for, except any that an order of spins or orbitals brings, so the crystal may be unstable against one.", "The values with spin–orbit coupling rest on a further run, with no atom moved. All the others leave it out. In our tests on six compounds, our DFT code and VASP differed by 0.01 eV per atom on average in the coupling's effect on the formation energy.", "The hull is built from a list of measured and predicted phases of these elements, in the same method. Most of those were relaxed by a learned potential and then loosely by DFT, which in a few left the potential's cell as it was.", "In our tests the cohesive energies of 22 transition metals missed by 0.4 eV per atom on average, and a compound carries its elements' errors in proportion.", "A label such as Sb1 counts that element's sites, in the structure's order.", "Our list of phases has no other structure of this formula, so none was compared."], "caution": "Some of these results are doubtful; see the notes after them.", "values": {"formation_energy_eV_per_atom": -0.967, "energy_above_hull_meV_per_atom": 4, "cohesive_energy_eV_per_atom": 5.42, "band_gap_eV": 0.86, "gap_is_direct": false, "least_direct_gap_eV": 1.31, "density_g_per_cm3": 10.02, "volume_Å3_per_atom": 22.57, "magnetic_order": "none", "formation_energy_with_spin_orbit_eV_per_atom": -0.952, "band_gap_with_spin_orbit_eV": 0.88, "least_direct_gap_with_spin_orbit_eV": 1.19, "dimensions_of_bonding": 3, "is_polar": false, "nearest_neighbours_Å": {"Ti–Pt": 2.59, "Pt–Sb": 2.7, "Zr–Pt": 2.71}, "neighbours": {"Zr": "4 Pt at 2.71 Å and 6 Sb (2 at 3.11 and 4 at 3.17 Å)", "Ti": "4 Pt at 2.59 Å and 6 Sb (4 at 3.16 and 2 at 3.34 Å)", "Pt": "1 Ti at 2.59 Å, 4 Sb (1 at 2.70, 2 at 2.74 and 1 at 2.75 Å) and 2 Zr at 2.71 Å", "Sb1": "4 Pt at 2.74 Å, 2 Zr at 3.11 Å and 2 Ti at 3.16 Å", "Sb2": "4 Pt (2 at 2.70 and 2 at 2.75 Å), 4 Zr at 3.17 Å and 1 Ti at 3.34 Å"}, "lowest_mixture_of_other_formulas": [{"formula": "Zr3Pt4Sb4", "space_group": "I-42m", "share_of_atoms": 0.667, "formation_energy_eV_per_atom": -1.019, "structure_is_from": "OQMD"}, {"formula": "Ti3Pt4Sb4", "space_group": "I-42m", "share_of_atoms": 0.333, "formation_energy_eV_per_atom": -0.875, "structure_is_from": "OQMD"}], "energy_above_that_mixture_meV_per_atom": 4}, "structure": {"cell": {"a": 6.315, "c": 12.45}, "sites": [["Zr", "4d", 0, 0.5, 0.25], ["Ti", "2a", 0, 0, 0], ["Pt", "8i", 0.2294, 0.2294, 0.127], ["Sb", "4c", 0, 0.5, 0], ["Sb", "4e", 0, 0, 0.2682]], "relaxed_in": "r²SCAN", "before_relaxation": {"source": "a calculated one from the Open Quantum Materials Database", "space_group": "I-42m", "cell": {"a": 6.322, "c": 12.459}, "sites": [["Zr", "4d", 0, 0.5, 0.25], ["Ti", "2a", 0, 0, 0], ["Pt", "8i", 0.2296, 0.2296, 0.1261], ["Sb", "4c", 0, 0.5, 0], ["Sb", "4e", 0, 0, 0.2683]]}}, "notes_on_the_results": {"notes": ["The formation energy is relative to ω-Zr (lower in r²SCAN than its usual form), ω-Ti (lower in r²SCAN than its usual form), fcc Pt and rhombohedral Sb.", "No moments survive from a start with parallel spins.", "The band gap is indirect, from the zone-boundary point k = (0.5, 0.5, 0.5) to the zone-boundary point k = (0, 0, 1). The least direct gap lies at Γ. Here k is in the reciprocal axes of the conventional cell.", "Without spin–orbit coupling, a narrow gap in r²SCAN of a compound of Sb, Te, Hg or Tl can be too wide as well as too narrow."]}, "run_times": {"relaxation_and_ground_state": ["The learned potential PET-MAD, first guess at the structure, which DFT may not use (11 atoms): 9 s on 4 vCPUs (AMD EPYC).", "Our DFT code, r²SCAN single point, 3 runs (11 atoms): from 12 s (32 k-points) to 20 s (36 k-points, spin-polarised) on 4 vCPUs (AMD EPYC), summing to 49 s.", "Our DFT code, r²SCAN relaxation (11 atoms, 75 k-points, 5 steps): 34 s on 4 vCPUs (AMD EPYC).", "Our DFT code, r²SCAN single point with band energies, 2 runs (11 atoms, 36 k-points): 23 s (bands at 18 k-points) and 33 s (bands at 41 k-points) on 4 vCPUs (AMD EPYC).", "Our DFT code, r²SCAN+SOC single point with band energies (11 atoms, 32 k-points, bands at 9 k-points): 19 s on 16 vCPUs (AMD EPYC).", "Together these used 15 vCPU-minutes."]}}